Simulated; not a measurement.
{"material": "amorphous In₆₂Al₁₆Ga₁₅Sn₇ oxide", "nominal_atomic_percent": {"Al": 6.31, "Ga": 5.92, "In": 24.46, "O": 60.55, "Sn": 2.76}, "how_its_cells_were_made": "The learned potential PET-MAD-S 1.6 cooled 6 melts of about 100 atoms (starting temperature 3200 to 3700 K) at 69 to 82 K/ps, with its pressure corrected to DFT's, to 45% of their starting temperature, and then to 300 K in a few ps. VASP, in r²SCAN+rVV10 without spin, then relaxed each glass's atoms and volume at 0 K. Springs kept the hot anions from pairing. So fast a quench leaves more disorder than a real glass has, and the composition may really crystallise or unmix.", "cell": "Number 6 of 6. One cell's values scatter about the glass's.", "atoms_in_the_cell": {"Al": 7, "Ga": 6, "In": 25, "O": 61, "Sn": 2}, "structure": {"method": "A learned potential's quench, last relaxed in r²SCAN+rVV10 by our DFT code.", "cubic_cell_side_angstrom": 10.784, "positions_angstrom": {"Al": [[10.75, 7.2, 7.45], [10.57, 10.08, 8.9], [7.33, 0.21, 6.01], [0.51, 2.07, 0.2], [3.06, 2.88, 9.59], [5.72, 10.55, 1.23], [5.88, 1.77, 3.61]], "Ga": [[0.42, 5.76, 1.68], [5.29, 0.23, 8.78], [2.22, 0.15, 7.86], [2.61, 7.58, 5.45], [2.68, 2.46, 5.42], [8.15, 2.87, 4.9]], "In": [[5.88, 6.03, 9.11], [2.78, 5.06, 7.19], [3.86, 8.46, 2.79], [0.13, 1.36, 3.22], [3.23, 2.36, 2.36], [2.62, 10.58, 0.05], [8.36, 5.32, 7.22], [0.64, 8.97, 2.64], [6.15, 4.72, 4.0], [3.67, 5.38, 0.33], [8.53, 0.54, 10.73], [3.26, 5.5, 3.48], [5.84, 7.71, 5.83], [6.43, 7.04, 1.41], [10.23, 2.17, 7.01], [8.13, 9.68, 3.2], [9.29, 7.43, 0.07], [5.64, 2.9, 7.17], [2.93, 8.01, 8.58], [4.43, 10.73, 5.55], [8.57, 3.76, 1.59], [0.01, 4.87, 9.34], [5.77, 2.87, 0.13], [0.32, 4.52, 5.04], [7.73, 8.75, 8.47]], "O": [[10.11, 8.18, 4.18], [7.19, 7.42, 10.23], [1.25, 8.32, 6.49], [7.54, 2.61, 3.1], [1.25, 3.32, 6.59], [4.11, 8.82, 4.94], [10.43, 0.91, 9.91], [4.19, 7.07, 9.89], [4.69, 10.51, 10.58], [0.37, 7.5, 1.11], [9.6, 6.58, 8.8], [1.73, 2.87, 3.84], [1.48, 9.52, 9.22], [7.49, 5.42, 2.5], [10.01, 2.67, 4.79], [2.39, 1.26, 9.3], [5.29, 1.39, 1.89], [5.66, 9.02, 2.09], [0.26, 0.25, 7.36], [3.69, 3.14, 0.45], [2.18, 7.54, 3.62], [4.09, 1.5, 4.16], [7.43, 10.64, 1.46], [5.82, 5.0, 0.18], [6.82, 9.41, 6.68], [4.42, 6.6, 1.95], [2.08, 5.06, 1.72], [8.16, 1.79, 6.51], [0.97, 10.47, 4.32], [4.53, 3.92, 2.95], [9.83, 8.83, 7.5], [7.77, 2.55, 0.07], [4.88, 2.12, 9.09], [3.89, 3.57, 6.27], [3.85, 9.91, 8.0], [7.07, 10.65, 9.23], [7.33, 7.84, 4.34], [9.6, 3.81, 8.05], [2.1, 5.63, 5.26], [4.94, 6.18, 4.7], [10.28, 5.35, 3.25], [8.87, 10.49, 5.12], [10.27, 2.57, 1.55], [6.46, 0.23, 4.38], [2.69, 0.84, 6.27], [6.95, 6.95, 7.5], [1.36, 6.34, 8.33], [3.75, 7.04, 6.93], [2.46, 9.47, 1.71], [8.07, 4.87, 5.09], [1.25, 3.39, 10.05], [9.84, 5.21, 0.47], [9.32, 9.35, 9.94], [6.22, 2.91, 5.09], [6.66, 4.4, 8.06], [8.43, 7.78, 2.0], [5.72, 0.83, 6.93], [9.97, 10.49, 2.24], [1.71, 1.29, 1.28], [10.11, 6.11, 6.19], [3.52, 4.49, 9.03]], "Sn": [[8.79, 6.63, 3.79], [10.56, 9.58, 5.66]]}}, "density": {"method": "The volume that VASP's r²SCAN+rVV10 gave after the learned potential's quench.", "known_error": "It was 4% from the measured density (root mean square) in 45 oxide glasses and dense films.", "g_per_cm3": 6.21}, "thermal_conductivity": {"method": "Calculated by the harmonic theory of Allen and Feldman, in r²SCAN+rVV10 without spin, by our plane-wave PAW DFT code. That relaxed the cell's atoms again at its volume, to 0.003 eV/Å, and found its force constants by perturbation theory, at 500 eV and Γ. They were interpolated to 4×4×4 wavevectors, with the long-ranged forces of the Born charges. A mode's diffusivity sums its couplings to the others by the heat flux, and we gave that sum's delta function a Gaussian's standard deviation of 1.1 meV, which is four spacings of the lower half of the modes. The modes have Bose–Einstein statistics, and the structure is frozen at every temperature. Anharmonicity, the long free paths of sound waves, any electrons' heat and a film's interfaces are left out.", "known_error": "It usually reads low, and it failed its check on films. For about 55 bulk oxide glasses at room temperature, it gave a median 0.8 of the measured value, and 0.65 to 1.1 for eight in ten. About a quarter of those were measured as diffusivities, which we multiplied by our own heat capacities. For 19 oxide and nitride films the median was 0.8 too, but that range was 0.5 to 1.6, and it predicted the changes between one laboratory's films no better than assuming none. In–Zn and In–Ga–Zn oxides read 0.45 to 0.75, and no oxide of Hf or Zr could be checked. Other temperatures are nearly unchecked, and the cold values can be much lower still, as Si₃N₄'s was at 100 K.", "at_300_k_w_per_m_k": 0.785, "along_x_y_and_z_at_300_k_w_per_m_k": [0.808, 0.763, 0.784], "by_temperature_w_per_m_k": {"100 K": 0.409, "150 K": 0.553, "200 K": 0.659, "250 K": 0.733, "300 K": 0.785, "400 K": 0.849, "500 K": 0.883, "600 K": 0.904}}, "dielectric_response": {"method": "Perturbation theory in r²SCAN+rVV10 by our DFT code, on a shifted 2×2×2 mesh, with the ions' part from the harmonic modes at Γ. One soft mode can dominate that part in a cell.", "known_error": "These weren't themselves checked against measurements. In 356 oxide cells both constants were a median 2% above those of a method in VASP, whose static constant erred by about 25% against measured oxides. That one was 1.6 to 1.8 times too high for five of nine films with much La or Zr, and only 0.4 to 0.6 of the four highest measured constants, those of Nb₂O₅, SrTa₂O₆, LaLuO₃ and a bismuth borate.", "electronic_dielectric_constant": 4.08, "static_dielectric_constant": 13.6, "mean_born_charges_e": {"Al": 2.89, "Ga": 2.96, "In": 3.26, "O": -2.09, "Sn": 3.99}}, "run_times": ["r²SCAN+rVV10 relaxation, perturbation theory with a field and Allen–Feldman sums in our DFT code (101 atoms): 564 s on 16 vCPUs (AMD EPYC)."]}